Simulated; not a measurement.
{"formula": "NdRhO3", "space_group": "Pnma", "property": "lattice thermal conductivity", "of": {"temperature_K": 600}, "method": {"name": "the phonons' Boltzmann equation with three-phonon, four-phonon and isotope scattering, and wave-like tunnelling between branches, on forces from r²SCAN", "program": "Our DFT code, phono3py 4.13 and FourPhonon 1.3, with our own scripts for the force constants", "known_error": "In our test of r²SCAN near 300 K on 44 crystals that are bonded in three dimensions, it lay typically 13% above single crystals' measured values and 50% above polycrystals', and one in ten was off by a factor of 2."}, "notes": ["The conductivity is a mean over directions, for the perfect lattice as it is at 0 K, whether or not that survives to this temperature.", "The force constants were fitted to the forces in 70 randomly displaced supercells, with Born charges found by perturbation theory in our DFT code with r²SCAN.", "The strongest bonds set the cubic forces' share, which says little of a loosely held atom.", "The carriers' medians are weighted by the heat that each mode carries, and that of the free path needn't be the product of the other two. These medians follow whichever modes still carry the heat, so more scattering can raise them.", "Branches are counted from the lowest at each wavevector.", "The phonons' mesh has 315 wavevectors, and a listed mode's share of the heat is that of all its equivalent wavevectors together. The modes nearest Γ also stand for the longer waves that the mesh misses, so their shares, and those of the lowest frequencies, depend on the mesh.", "Tunnelling between branches is in the conductivity, and is left out of the shares of the heat and of the medians.", "The 4f levels of Nd, which scatter phonons and hold heat in a real crystal, are left out.", "An element's sites are numbered in the order in which the structure lists them.", "Wavevectors q are in the reciprocal axes of the conventional cell.", "Our tests of these vibrations against measurement had no crystal with a partly filled 4f shell in the core.", "The remaining notes are on the crystal's structure and ground state.", "Nd is calculated as trivalent, with its 4f electrons held in the core, so their moment and levels are left out. Its PAW file is pslibrary's, regenerated with an added f projector that was set by agreement with VASP."], "caution": "The crystal's structure or ground state is in some doubt; see the notes after the results.", "values": {"conductivity_W_per_m_K": 3.7, "conductivity_by_axis_W_per_m_K": {"a": 4.0, "b": 3.5, "c": 3.5}, "isotopically_pure_conductivity_W_per_m_K": 3.7, "conductivity_in_100_nm_grains_W_per_m_K": 3.0, "conductivity_by_axis_within_one_100_nm_grain_W_per_m_K": {"a": 3.3, "b": 3.0, "c": 2.8}, "frequency_below_which_heat_is_carried_in_100_nm_grains_cm-1": {"50%": 82, "90%": 247}, "percent_of_heat_by_the_lowest_three_branches_in_100_nm_grains": 53, "lattice_thermal_diffusivity_mm2_per_s": 1.2, "isochoric_heat_capacity_MJ_per_m3_K": 3.19, "heat_carriers": {"median_free_path_nm": 12, "median_speed_km_per_s": 2.8, "median_lifetime_ps": 4.4, "percent_of_heat_capacity_that_carries_half_the_heat": 1.1}, "frequency_below_which_heat_is_carried_cm-1": {"50%": 72, "90%": 220}, "percent_of_heat_by_frequency_cm-1": {"0 to 50": 28, "50 to 100": 36, "100 to 150": 7, "150 to 200": 15, "200 to 250": 5, "250 to 300": 1, "300 to 350": 1, "350 to 400": 1, "400 to 450": 1, "over 450": 4}, "percent_of_heat_by_branch": {"1": 20, "2": 16, "3": 25, "4": 3, "5": 2, "6": 1, "7 to 60": 33}, "modes_that_carry_the_most_heat": [{"branch": 3, "at": "q = (0, 0, 1/9)", "equivalent_wavevectors": 2, "frequency_cm-1": 38, "speed_km_per_s": 5.3, "lifetime_ps": 32, "percent_of_heat": 4.6}, {"branch": 3, "at": "q = (1/7, 0, 1/9)", "equivalent_wavevectors": 4, "frequency_cm-1": 68, "speed_km_per_s": 5.9, "lifetime_ps": 9.8, "percent_of_heat": 3.6}, {"branch": 3, "at": "q = (1/7, 0, 0)", "equivalent_wavevectors": 2, "frequency_cm-1": 49, "speed_km_per_s": 5.7, "lifetime_ps": 16, "percent_of_heat": 3.5}, {"branch": 3, "at": "q = (1/7, 1/5, 0)", "equivalent_wavevectors": 4, "frequency_cm-1": 72, "speed_km_per_s": 5.7, "lifetime_ps": 7.5, "percent_of_heat": 2.7}, {"branch": 3, "at": "q = (1/7, 1/5, 1/9)", "equivalent_wavevectors": 8, "frequency_cm-1": 82, "speed_km_per_s": 5.3, "lifetime_ps": 4.5, "percent_of_heat": 2.5}, {"branch": 3, "at": "q = (0, 1/5, 0)", "equivalent_wavevectors": 2, "frequency_cm-1": 55, "speed_km_per_s": 6.1, "lifetime_ps": 9.1, "percent_of_heat": 2.3}, {"branch": 3, "at": "q = (0, 1/5, 1/9)", "equivalent_wavevectors": 4, "frequency_cm-1": 63, "speed_km_per_s": 5.4, "lifetime_ps": 6.4, "percent_of_heat": 2.0}, {"branch": 1, "at": "q = (0, 1/5, 1/9)", "equivalent_wavevectors": 4, "frequency_cm-1": 34, "speed_km_per_s": 3.0, "lifetime_ps": 19, "percent_of_heat": 1.8}], "heat_capacity_weighted_anharmonic_linewidth_percent_of_frequency": 4.0, "cubic_forces_at_classical_thermal_displacements_percent_of_harmonic": 23, "four_phonon_percent_of_heat_carrying_phonons_scattering": 14, "tunnelling_percent_of_conductivity": 13}, "structure": {"cell": {"a": 5.825, "b": 7.792, "c": 5.367}, "sites": [["Nd", "4c", 0.0759, 0.25, 0.4755], ["Rh", "4a", 0, 0, 0], ["O", "4c", 0.4667, 0.25, 0.6086], ["O", "8d", 0.1965, 0.5525, 0.6859]], "relaxed_in": "r²SCAN", "starting_structure": "a measured one from the Crystallography Open Database"}, "ground_state": {"method": "r²SCAN", "program": "our DFT code", "energy_above_hull_meV_per_atom": 0, "magnetic_order_without_4f_moments": "none"}, "notes_on_the_results": {"notes": ["The conductivity would be 15% higher without four-phonon scattering, and unchanged in the relaxation-time approximation.", "Our own correction for the longest sound waves, which phono3py's mesh samples poorly, gives 12% of the conductivity.", "The grains' walls are taken to scatter every phonon. The conductivity in grains includes 0.47 W/(m K) of tunnelling, which was calculated again with the walls' scattering added to the modes' widths. The values by axis within one grain include tunnelling.", "Tunnelling isn't calculated again for the mean values without four-phonon scattering and with one isotope of each element, but is held at 0.47 W/(m K).", "By the fitted force constants, the lowest optical mode at Γ is 86 cm⁻¹, with 70% of its kinetic energy on Nd, 18% on Rh and 11% on O (11% on O2); and the lowest mode of the waves that double the cell, at q = (0, 1/2, 0), is 56 cm⁻¹, moving the atoms mostly along c, with 53% of its kinetic energy on Nd, 31% on Rh and 16% on O (11% on O2). A mode can be low because its atoms are heavy, so these shares needn't show which atom is held most loosely.", "A separate calculation of its harmonic spectrum, by frozen waves, found no imaginary mode at its own wavevectors.", "The remaining notes are on the crystal's structure and ground state.", "In our tests on compounds of Rh, Ir, Pd, Pt or Au with oxygen or a halogen, so narrow a gap in r²SCAN was typically 45 to 65% narrower than HSE06's, which may itself be too wide."]}, "run_times": {"this_property": ["Drawing of randomly displaced supercells: 3 s on 4 vCPUs (AMD EPYC).", "Our DFT code, r²SCAN single point, 74 runs: from 11 s (60 atoms, 2×2×2 k-mesh) to 38 s (100 atoms, 12 k-points) on 16 vCPUs (AMD EPYC), summing to 27 min.", "Our DFT code, r²SCAN DFPT permittivity and Born charges with their ground state (20 atoms, 96 k-points, 384-point k-mesh for the field's response in a reduced basis): 3.8 min on 16 vCPUs (AMD EPYC).", "phono3py and FourPhonon, phonon Boltzmann transport with three-phonon scattering and randomly sampled four-phonon processes, after a fit of force constants to given forces (20 atoms, 315 three-phonon q-points): 6.7 min on 16 vCPUs (AMD EPYC).", "Together these used 10 vCPU-hours."]}}